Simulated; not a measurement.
{"formula": "Eu4Cd2TlPb", "space_group": "P4/mmm", "property": "plasma frequency and Fermi velocity", "method": {"name": "r²SCAN", "program": "The DFT code and BoltzTraP2 26.3.1", "known_error": "In our tests on 28 metals, its plasma frequencies missed the measured ones by 13% in the median and were mostly too high, most of all in the magnets Fe and FeSn, at 1.7 and 2.6 times the measured."}, "notes": ["BoltzTraP2 interpolated the bands from 510 irreducible k-points. The sums over the Fermi surface are at 300 K, without spin–orbit coupling, averaged over magnetic domains. The plasma frequency is Drude's, unscreened. All electrons are taken to have one mean free path λ, which isn't calculated. Correlations that make electrons heavier are left out.", "These are the figures of the magnetic order that is given, and can change much with that order.", "The remaining notes are on the crystal's structure and ground state.", "r²SCAN puts Eu's filled 4f levels too high, which narrows the gap of a compound of divalent Eu or closes it, and its volume can be 5% too small.", "r²SCAN can choose the wrong magnetic order in a metal."], "caution": "The crystal's structure or ground state is in some doubt; see the notes after the results.", "values": {"plasma_frequency_eV": 2.23, "rms_fermi_velocity_1e5_m_per_s": 3.14, "resistivity_times_mean_free_path_1e-16_ohm_m2": 36.3, "lowest_plasma_frequency_eV": 2.17, "highest_plasma_frequency_eV": 2.35, "resistivity_times_mean_free_path_along_best_axis_1e-16_ohm_m2": 35.6, "resistivity_times_mean_free_path_along_worst_axis_1e-16_ohm_m2": 36.7}, "structure": {"cell": {"a": 5.575, "c": 7.9}, "sites": [["Eu", "4i", 0, 0.5, 0.2522], ["Cd", "1a", 0, 0, 0], ["Cd", "1d", 0.5, 0.5, 0.5], ["Tl", "1b", 0, 0, 0.5], ["Pb", "1c", 0.5, 0.5, 0]], "relaxed_in": "r²SCAN", "starting_structure": "a calculated one from the Open Quantum Materials Database"}, "ground_state": {"method": "r²SCAN", "program": "dft", "energy_above_hull_meV_per_atom": 0, "magnetic_order": "antiferromagnetic"}, "notes_on_the_results": {"notes": ["The plasma frequency is 2.17 eV in the ab plane and 2.35 along c, with a root mean square of 2.23. On their own k-mesh, these sums have 0.59 states per eV and atom at the Fermi level.", "The resistivity times λ is 36.7 × 10⁻¹⁶ Ω m² in the ab plane and 35.6 along c, with a harmonic mean of 36.3.", "The remaining notes are on the crystal's structure and ground state.", "In its magnetic order, a distortion strains the crystal by up to 0.3%, which is averaged out in the structure that is given.", "Spin–orbit coupling takes the ground state's density of states at the Fermi level from 0.57 to 0.77 per eV per atom. So large a change may come from a sharp peak, and is then unreliable."]}, "run_times": {"this_property": ["r²SCAN single point with band energies, 8 runs (16 atoms, 200 k-points, spin-polarised): from 23 s (bands at 36 k-points) to 7.8 min (bands at 320 k-points) on 16 vCPUs, summing to 21 min.", "BoltzTraP2, band interpolation and Boltzmann transport, 4 runs (16 atoms, 66 bands): from 8 s (36 irreducible k-points) to 22 s (510 irreducible k-points) on 4 vCPUs (Intel Xeon), summing to 57 s.", "Together these used 5.7 vCPU-hours."]}}